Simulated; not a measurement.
{"formula": "BaAuH2", "space_group": "P2_1/c", "property": "Bader charges", "method": {"name": "r²SCAN, with Bader's analysis of the density", "program": "our DFT code", "known_error": "In our tests on over 100 crystals, our DFT code's and VASP's mean charges of an element differed by 0.01 e in the median, and by about 0.3 e at most, in perchlorates, where our DFT code's match a calculation with all the electrons."}, "notes": ["Sites are numbered by element in the order of the structure's list, and are given only where an element's atoms differ by 0.05 e or more.", "A Bader charge is not an oxidation state: in a salt it's usually smaller, and in an alloy it also counts how the atoms share the space.", "Our own script averages the atoms' charges, and gives any maximum of the density on a bond between two like atoms of a non-metal or metalloid to those atoms.", "The values leave out spin–orbit coupling.", "The remaining notes are on the crystal's structure and ground state.", "The gap in r²SCAN is typically 20 to 30% too narrow, by our tests."], "values": {"mean_charges_e": {"Ba": 1.45, "Au": -0.46, "H": -0.5}, "charges_of_unlike_sites_e": {"H1": -0.35, "H2": -0.64}, "mean_basin_volumes_Å3": {"Ba": 26.1, "Au": 29.1, "H": 9.5}}, "structure": {"cell": {"a": 4.93, "b": 7.187, "c": 8.388, "beta": 91.94}, "sites": [["Ba", "4e", 0.2342, 0.1369, 0.1636], ["Au", "4e", 0.3044, 0.6094, 0.045], ["H", "4e", 0.0749, 0.7332, 0.5996], ["H", "4e", 0.2817, 0.036, 0.8407]], "relaxed_in": "r²SCAN", "starting_structure": "a calculated one from the Alexandria database"}, "ground_state": {"method": "r²SCAN", "program": "our DFT code", "energy_above_hull_meV_per_atom": 15, "magnetic_order": "none"}, "run_times": {"this_property": ["Our DFT code, r²SCAN single point with Bader charges (16 atoms, 144 k-points): 11 s on 16 vCPUs (Intel Xeon)."]}}